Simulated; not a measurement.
{"formula": "YAgSn2Se4", "space_group": "P2/m", "property": "band gap", "method": {"name": "HSE06, without phonons or spin–orbit coupling, but for the values that name the coupling", "program": "dft", "known_error": "In our tests on 80 compounds of Cu or Ag, HSE06 missed the measured gap by 0.35 eV on average, and was usually too narrow."}, "notes": ["HSE06's band edges were sought on its k-mesh, at points where the ground state's bands lie at or near their edges, and where its own levels pointed to a narrower gap. So a place that symmetry doesn't fix is usually taken from those bands, and is only rough.", "The change that spin–orbit coupling makes to the gap is from HSE06 made self-consistent with it.", "Coordinates of k are in the reciprocal axes of the conventional cell."], "values": {"band_gap_eV": 0.93, "gap_type": "indirect", "valence_top_at": "near k = (0, 0.14, 0.5)", "conduction_bottom_at": "zone-boundary point k = (0, 0, 0.5)", "least_direct_gap_eV": 1.03, "least_direct_gap_at": "zone-boundary point k = (0, 0, 0.5)", "band_gap_with_spin_orbit_eV": 0.89, "least_direct_gap_with_spin_orbit_eV": 0.98}, "structure": {"cell": {"a": 7.089, "b": 4.146, "c": 7.337, "beta": 109.34}, "sites": [["Ag", "1a", 0, 0, 0], ["Y", "1e", 0.5, 0.5, 0], ["Sn", "1f", 0, 0.5, 0.5], ["Sn", "1g", 0.5, 0, 0.5], ["Se", "2m", 0.259, 0, 0.7625], ["Se", "2n", 0.2474, 0.5, 0.2353]], "relaxed_in": "r²SCAN+rVV10", "starting_structure": "a calculated one from the Alexandria database"}, "ground_state": {"method": "r²SCAN+rVV10", "program": "dft", "energy_above_hull_meV_per_atom": 87, "band_gap_eV": 0.64, "band_gap_with_spin_orbit_eV": 0.61, "magnetic_order": "none"}, "notes_on_the_results": {"notes": ["At their nearest, the two edges' k-points lie 0.22 Å⁻¹ apart."]}, "run_times": {"this_property": ["HSE06 single point with band energies, 2 runs (8 atoms): 13 s (16 k-points, bands at 1 k-point) and 30 s (80 k-points, bands at 5 k-points) on 16 vCPUs (AMD EPYC).", "HSE06 single point (8 atoms, 80 k-points): 17 s on 16 vCPUs (AMD EPYC).", "HSE06+SOC single point with band energies (8 atoms, 16 k-points, bands at 1 k-point): 52 s on 16 vCPUs (AMD EPYC).", "Together these used 30 vCPU-minutes."]}}